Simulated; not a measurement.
{"formula": "LiSc3Cl8", "space_group": "R-3m", "property": "magnetic ground state among collinear orders", "method": {"name": "r²SCAN+rVV10", "program": "dft", "known_error": "On oxides and halides that come out as metals without a U in our tests, it told rightly whether a magnet has a net moment or is an antiferromagnet in 25 of 44, and gave moments to 32 of 38 that have no magnetic order. Its competing phases and elements may have used any of our builds. Put on one zero, their energies agreed within 0.13 meV per atom in nine of ten, but about one magnetic run in fifty ended in another state."}, "notes": ["The moments are spins alone, and a site's is that within a sphere whose radius is about 0.4 of its atom's shortest bond.", "Without a U, r²SCAN+rVV10 can turn an insulating oxide or halide with moments into a metal.", "r²SCAN+rVV10 can give a metal moments that are too large, or that the real one lacks, and can choose the wrong order."], "caution": "Some of these results are doubtful; see the notes after them.", "values": {"magnetic_order": "antiferromagnetic", "kind_of_order_is_decided_in_this_method": false, "net_moment_μB_per_formula_unit": 0.0, "site_moments_μB": {"Sc": [0.41, -0.41]}, "list_of_orders": [{"order": "parallel spins", "energy_meV_per_magnetic_atom": 0}, {"order": "the ground state's order (spins opposed in none of the Sc–Sc pairs at 3.63 Å, none at 6.28 Å and all at 6.30 Å)", "energy_meV_per_magnetic_atom": 0.3}, {"order": "spins opposed in 1/3 of the Sc–Sc pairs at 3.63 Å, 2/3 at 6.28 Å and 1/3 at 6.30 Å", "energy_meV_per_magnetic_atom": 28}, {"order": "spins opposed in 2/3 of the Sc–Sc pairs at 3.63 Å, 1/3 at 6.28 Å and 2/3 at 6.30 Å (0.3 μB on Sc)", "energy_meV_per_magnetic_atom": 49}, {"order": "spins opposed in all of the Sc–Sc pairs at 3.63 Å, none at 6.28 Å and none at 6.30 Å (0.3 μB on only 2/3 of the Sc)", "energy_meV_per_magnetic_atom": 49}]}, "structure": {"cell": {"a": 7.253, "c": 17.809}, "sites": [["Li", "3a", 0, 0, 0], ["Sc", "9e", 0.5, 0, 0], ["Cl", "6c", 0, 0, 0.2489], ["Cl", "18h", 0.1662, 0.8338, 0.0801]], "relaxed_in": "r²SCAN+rVV10", "starting_structure": "a calculated one from the Alexandria database"}, "ground_state": {"method": "r²SCAN+rVV10", "program": "dft", "energy_above_hull_meV_per_atom": 0}, "notes_on_the_results": {"notes": ["By their coarse meshes of k-points, the list's energies can be several meV off.", "The crystal's relaxation began in space group C2/m with 12 atoms in the primitive cell, and ended within 0.03 Å of the higher symmetry of space group R-3m.", "The magnetic order is undecided, since the lowest states are too close to rank with confidence. One of them has a net moment of 2.0 μB per formula unit, and the values are for another. Spins are parallel out to 3.63 Å, and opposed in half of the Sc–Sc pairs at 6.29 Å and in half at 7.26 Å. The spins form alternating (001) layers, 5.9 Å apart.", "This is the lowest state found from 13 collinear starts. The list's distances and energies, per Sc, are from rougher runs with fewer k-points, on the structure relaxed from parallel spins. With the two compared states relaxed and with the full k-points, this state lies 0.7 meV per Sc below parallel spins. The list leaves out the state without moments, which lies at +53."]}}